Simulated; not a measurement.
{"formula": "Ba2Zn3In", "space_group": "Fmmm", "property": "orbital make-up of the electronic states", "method": {"name": "r²SCAN, with Löwdin's projections of the states", "program": "our DFT code", "known_error": "In our tests on 61 crystals, our DFT code and VASP agreed within 0.05 eV on a centre and 1 point on a share nine times in ten, but another choice of orbitals often changes a share by 10 to 60% of itself, and typically moves a centre by 0.1 eV, or by 0.3 for an early metal's d and 0.7 for a metal's p."}, "notes": ["Our DFT code projects the states on free atoms' orbitals, made orthogonal by Löwdin's method, and our own script averages over energy, so counts and shares are approximate.", "A shell's centre is the mean energy of the middle 80% of its filled states, over all its element's atoms, and its marks are the means around their 10% and 90% points. Its count includes its share of the bonds, so a formally empty shell has one too.", "In our tests against measurement (in arXiv:1505.05245 and arXiv:2007.11150), r²SCAN put the d states of Zn and Cd 1.6 to 3.2 eV too high.", "Energies are from the Fermi level, and states are counted down to −17 eV. A shell may have gaps between its marks, so its centre is a mean and needn't be a level. Weight in a distant band can pull a mark far out, and the centre too.", "Densities of states are of both spins, and are converged to about 5%, except beside narrow peaks and in dips. Those at the Fermi level are averaged over about 0.1 eV, so beside a steep edge they take in its tail.", "The rest of the states lies in shells that aren't named, such as most elements' outer s, or in no orbital, as between the atoms. Most metals' empty p shells aren't projected on, so their neighbours' counts and shares take in part of that weight.", "The empty d shell of Ba is projected on for the shares, and not for the counts.", "The d shell of Ba is wide enough to take in part of the neighbours' states, so its weight at the Fermi level can be too high.", "These states are calculated without spin–orbit coupling, which would split Ba 5p and In 5p."], "caution": "The crystal's structure or ground state is in some doubt; see the notes after the results.", "structure": {"cell": {"a": 9.399, "b": 9.414, "c": 16.498}, "sites": [["Ba", "8f", 0.25, 0.25, 0.25], ["Ba", "8g", 0.2349, 0, 0], ["Zn", "8i", 0, 0, 0.1648], ["Zn", "16m", 0, 0.2486, 0.0809], ["In", "8i", 0, 0, 0.337]], "relaxed_in": "r²SCAN", "starting_structure": "a guess, made by putting other elements into a known structure and scaling its cell"}, "values": {"filled_shells": {"Ba 5p": {"electrons_per_atom": 6.0, "centre_eV": -13.94, "lower_mark_eV": -14.1, "upper_mark_eV": -13.8}, "Zn 3d": {"electrons_per_atom": 10.0, "centre_eV": -7.34, "lower_mark_eV": -7.6, "upper_mark_eV": -7.1}, "In 5s": {"electrons_per_atom": 1.7, "centre_eV": -5.18, "lower_mark_eV": -7.2, "upper_mark_eV": -2.2}, "In 5p": {"electrons_per_atom": 3.5, "centre_eV": -1.39, "lower_mark_eV": -5.3, "upper_mark_eV": -0.2}}, "states_at_the_fermi_level_per_eV_per_atom": 0.89, "mean_states_per_eV_per_atom_in_ranges_from_the_fermi_level": {"−1.5 to 0 eV": 0.58, "−0.3 to 0 eV": 0.78, "0 to 0.3 eV": 0.76, "0 to 1.5 eV": 0.68}, "shares_at_the_fermi_level_percent": {"Ba 5d": 41, "In 5p": 27, "In 5s": 1, "the rest": 31}, "states_at_the_fermi_level_per_eV_per_atom_of_its_element": {"Ba 5d": 1.08, "Zn 3d": 0.008, "In 5s": 0.039, "In 5p": 1.44}}, "ground_state": {"method": "r²SCAN", "program": "our DFT code", "energy_above_hull_meV_per_atom": 72, "magnetic_order": "none"}, "notes_on_the_results": {"notes": ["Within 1.5 eV of the Fermi level the density of states, per eV and atom and averaged over about 0.1 eV, is highest (1.14) at +0.50 eV. It stays above half of that from −0.97 to +0.83 eV. Within 1.5 eV of the Fermi level it is lowest (0.24) at the lower end of that range.", "The remaining notes are on the crystal's structure and ground state.", "The crystal's relaxation moved far from the starting structure.", "Another structure of this formula, one from Alexandria in space group Cm, lies 9 meV per atom below the crystal."]}, "run_times": {"this_property": ["Our DFT code, r²SCAN single point with density of states, 2 runs (12 atoms, 6×6×6 k-mesh, 11×11×11 k-mesh for the density of states): 47 to 88 s each on 16 vCPUs.", "Of these, the runs added for the analysis of the shells (methods run: r²SCAN) used 23 vCPU-minutes.", "Of these, the runs added for the analysis of the Fermi level (methods run: r²SCAN) used 13 vCPU-minutes.", "A calculation may also rest on runs that weren't added for it."]}}